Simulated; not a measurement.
{"property": "adsorption energy", "adsorbate": "AlMe3", "adsorbate_name": "trimethylaluminium", "adsorbate_formula": "C3H9Al", "surface": "bare anatase TiO₂(001)", "series": ["Adsorption of the methylaluminium chlorides on bare anatase TiO₂(001), changing the number of Cl", "Adsorption of compounds of Al on bare anatase TiO₂(001), changing the ligands", "Adsorption of the compounds MMe3 on bare anatase TiO₂(001), changing the central atom M", "Adsorption of AlMe3 on bare TiO₂ and SrTiO₃, changing the form and face", "Adsorption of AlMe3 on anatase TiO₂(001), changing how the surface is ended"], "definition": "The energy of the slab with one adsorbate, less those of the relaxed clean slab and the free adsorbate, so that a negative one means binding. It has no zero-point, thermal or spin–orbit term.", "method": "Plane-wave PAW DFT, with a dipole correction and Gaussian smearing of 0.01 eV, extrapolated to none. r²SCAN+rVV10 relaxed the slabs at a cutoff of 570 eV with a shifted 2×2 mesh. rev-vdW-DF2, RPBE-D3, HSE06-D3 and ωB97M-V are self-consistent single points on those structures, at 510 eV (570 for ωB97M-V). D3 is the dftd3 library's, with zero damping for RPBE and Becke–Johnson damping for HSE06. The free adsorbate is in a box, at Γ, relaxed from a conformer that the learned potential OrbMol chose. The DFT code's cutoffs are the middle of a smooth edge, and its single points have its search for lower electronic states. The slab's runs have no spin, and that with the adsorbate was tested for a magnetic state.", "slab": "The slab was cut from the bulk crystal, with 4 trilayers, of which the lowest 2 are held. Its back is bare and relaxed. Its cell has 72 O and 36 Ti, and one adsorbate on one side, which is 0.78 per nm².", "search": "The learned potential PET-MAD with D3 and another learned potential proposed poses from 240 starts and 48 further moves. DFT took a few steps in 12 trials, and went on to relax 3. The search was for the whole molecule, and didn't look for its reactions, whose products may lie much lower. Starts were put in contact, so a barrier may lie between the gas and a structure here.", "known_errors": "Against 25 measured energies of small molecules on bare MgO, TiO₂ and ZnO, r²SCAN+rVV10 passed our check. It missed them by 0.12 eV on average (20% of their mean), always binding too strongly, and changes between like cases by 0.08 eV (23%). The other methods' errors in the energies were 9% in rev-vdW-DF2, 17% in RPBE-D3, 24% in HSE06-D3 and 19% in ωB97M-V. None of those adsorbates had Al, so this case counts as unchecked. In 76 adsorptions of molecules on silicon and, less often, its oxide and nitride, mostly weak ones, the mean differences from our values corrected to CCSD(T) were 8% (0.05 eV) for r²SCAN+rVV10, 10% for rev-vdW-DF2, 12% for ωB97M-V, 15% for RPBE-D3 and 17% for HSE06-D3. In 70 random cases, two searches that were at least as thorough as this one differed by over 0.05 eV in five (by up to 1.2 eV, or about 50%), and in a sixth only one of them found a minimum with the molecule whole. So a lower structure is missed in a few per cent or more. In 25 cases, 1.3 to 2 times the area moved the energy by 0.02 eV on average (1%), and 0.19 at most. In 27 cases on nine crystalline faces, a slab half as thick again moved it by 0.01 eV on average (1%) and 0.08 at most, but on rutile TiO₂(110) the thickness moved it by up to 0.3 eV (12%).", "notes": ["This slab is the plain cut, which leaves out any reconstruction of the real clean face. An adsorbate can open its strained Ti–O–Ti bridges.", "The energies count from a single molecule, but its vapour can be largely dimers or larger clusters, from which it would bind less strongly.", "The energies here count from a higher, metastable form."], "adsorption_energy_eV": {"r²SCAN+rVV10": -2.48, "rev-vdW-DF2": -2.12, "RPBE-D3": -2.13, "HSE06-D3": -2.73, "ωB97M-V": -2.47}, "agreement": "The 5 functionals agree on the sign. They span 0.61 eV, or 25% of r²SCAN+rVV10's value.", "the_same_from_half_of_Al2Me6_eV": {"r²SCAN+rVV10": -1.92, "rev-vdW-DF2": -1.68, "RPBE-D3": -1.72, "HSE06-D3": -2.21, "ωB97M-V": -1.98}, "lower_product_from_another_start": {"about": "So in r²SCAN+rVV10 the whole adsorbate is at best metastable. The barrier to this wasn't calculated and may be high, and other products may lie lower.", "binding": "It is split into CH3Al (bonded to the surface's O) and 2 × CH3 (bonded to the surface's Ti). Within the adsorbate 2 Al–C bonds opened. Within the slab 3 Ti–O bonds opened.", "energy_from_the_same_zero_eV": {"r²SCAN+rVV10": -4.05, "rev-vdW-DF2": -3.51, "RPBE-D3": -3.62, "HSE06-D3": -4.28, "ωB97M-V": -4.18}}, "in_r²SCAN+rVV10": {"geometry": {"about": "A bond here is a distance within 0.4 Å of the sum of two covalent radii, or 0.3 Å with H.", "binding": "1 of its C is bonded to 1 Ti of the surface; its Al is bonded to 1 O of the surface. Within the slab 1 Ti–O bond opened.", "bonds_to_the_surface": {"adsorbate C (which had bonds to 1 Al and 3 H) to surface Ti (which had bonds to 5 O)": {"ang": [2.15], "bond_index_ICOBI": [0.67]}, "adsorbate Al (which had bonds to 3 C) to surface O (which had bonds to 2 Ti)": {"ang": [1.77], "bond_index_ICOBI": [0.6]}}, "height_of_its_lowest_C_over_the_outermost_O_ang": 1.24, "its_most_changed_bonds_free_and_adsorbed_ang": {"Al–C": [[1.953, 2.271], [1.953, 1.954], [1.953, 1.953]]}, "angles_free_and_adsorbed_deg": {"at its bonded Al": [[120.0, 120.0, 120.0], [106.3, 106.5, 124.1]]}, "largest_move_in_the_slab_but_for_H_ang": {"O": 1.81}, "shortest_distance_to_its_periodic_images_ang": 6.2}, "parts_of_the_energy_eV": {"straining_the_slab": 1.38, "straining_the_adsorbate": 2.48, "between_its_periodic_images_without_the_slab": -0.01, "joining_the_two_in_those_shapes": -6.33}, "rVV10's_term_within_the_whole_eV": -0.25, "bader_charges_e": {"net_on_the_adsorbate's_atoms": 0.34, "at_its_closest_bonds_before_and_after": {"adsorbate C (which had bonds to 1 Al and 3 H)": [-0.75, -0.66], "surface Ti (which had bonds to 5 O)": [2.29, 2.22], "adsorbate Al (which had bonds to 3 C)": [2.35, 2.42], "surface O (which had bonds to 2 Ti)": [-1.1, -1.27]}}, "dipole_of_the_free_adsorbate_debye": 0.0, "shift_of_the_vacuum_level_on_adsorption_eV": 0.33, "other_relaxed_structures": [{"binding": "Its Al is bonded to 1 O and 1 Ti of the surface; 2 of its C are each bonded to 1 Ti of the surface. Within the slab 1 Ti–O bond opened.", "closest_bonds": ["adsorbate Al (which had bonds to 3 C) to surface O (which had bonds to 2 Ti), 1.77 Å", "adsorbate Al (which had bonds to 3 C) to surface Ti (which had bonds to 5 O), 2.85 Å"], "energy_from_the_same_zero_eV": -2.14}], "structure": {"about": "In Å, from the slab's nearest atom, with z along the outward normal.", "cell_ang": [[11.325, 0.0, 0.0], [0.0, 11.325, 0.0], [0.0, 0.0, 29.0]], "adsorbate": ["Al 0.02 -0.91 1.52", "C 1.76 -0.87 2.40", "H 2.59 -0.99 1.69", "H 1.87 -1.66 3.15", "H 1.93 0.08 2.92", "C -1.69 -0.86 2.46", "H -1.83 0.10 2.98", "H -1.77 -1.64 3.23", "H -2.54 -0.98 1.78", "C 0.00 -2.79 0.24", "H -0.93 -2.24 0.11", "H 0.94 -2.26 0.11", "H -0.01 -3.55 1.03"], "nearest_atoms_of_the_slab": ["O 0.00 0.00 0.00", "Ti 0.00 -3.85 -1.62", "O 1.82 -3.40 -2.03", "O -1.83 -3.40 -2.03", "O 0.00 -5.49 -1.00", "O 3.71 -1.45 -1.17", "O -3.72 -1.45 -1.17", "Ti 0.00 0.81 -1.52", "Ti 3.76 -3.54 -1.70", "Ti -3.77 -3.54 -1.70", "O -1.87 0.50 -2.04", "O 1.86 0.50 -2.04", "Ti 3.75 0.22 -1.70", "Ti -3.76 0.22 -1.70"]}}, "orbital_levels_from_the_vacuum_eV": {"about": "A thin slab's edges differ from a thick crystal's, and may be those of either face. An empty level within 1.2 eV of the vacuum is left out.", "r²SCAN+rVV10": {"clean_slab_over_the_whole_zone": {"highest_filled": -6.82, "lowest_empty": -4.43}, "free_adsorbate": {"highest_filled": -6.51}, "clean_slab_on_the_mesh": {"highest_filled": -6.86, "lowest_empty": -4.22}, "with_the_adsorbate_on_the_mesh": {"highest_filled": -6.41, "lowest_empty": -4.56, "shares_of_those_on_the_adsorbate": [0.94, 0.0]}}, "HSE06": {"clean_slab_over_the_whole_zone": {"highest_filled": -7.5, "lowest_empty": -3.97}, "free_adsorbate": {"highest_filled": -7.15}, "clean_slab_on_the_mesh": {"highest_filled": -7.55, "lowest_empty": -3.75}, "with_the_adsorbate_on_the_mesh": {"highest_filled": -7.01, "lowest_empty": -4.13, "shares_of_those_on_the_adsorbate": [0.94, 0.0]}}}, "runs_below": "They are those on the slab with its adsorbate, and any that ran out of memory. The references' had like inputs, and are left out with their warnings. The first steps were stopped after six on purpose, which the DFT code can call a failure.", "run_times": ["relaxations with a learned potential, and not DFT (121 atoms): 22 s on one shared H100.", "search for poses with the learned potential PET-MAD-S 1.6.0 and D3 (121 atoms): 1,758 s on 16 vCPUs (AMD EPYC).", "r²SCAN+rVV10 first steps from several poses in the DFT code, 4 runs (121 atoms): 575 to 1,302 s each on 8 vCPUs (AMD EPYC, Intel Xeon).", "r²SCAN+rVV10 relaxation, 3 runs (121 atoms): 196 to 636 s each on 8 vCPUs (AMD EPYC).", "r²SCAN+rVV10 single point, 3 runs (121 atoms): 354 to 503 s each on 16 vCPUs (AMD EPYC, Intel Xeon).", "rev-vdW-DF2 and RPBE single points, 2 runs (121 atoms): 165 to 212 s each on 8 vCPUs (AMD EPYC).", "HSE06 single point, 2 runs (121 atoms): 35 to 40 s each on one H200.", "ωB97M-V single point, 2 runs (121 atoms): 84 to 90 s each on one H200.", "run in the DFT code that needed more memory: 50 s on 8 vCPUs (AMD EPYC)."]}